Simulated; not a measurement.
{"formula": "Ni2P2O7", "space_group": "P2_1/c", "property": "lattice thermal conductivity", "of": {"temperature_K": 600}, "method": {"name": "the phonons' Boltzmann equation with three-phonon, four-phonon and isotope scattering but none by spins, and wave-like tunnelling between branches, on forces from r²SCAN+U", "program": "The DFT code, phono3py 4.13 and FourPhonon 1.3, with our own scripts for the force constants", "known_error": "In our test of r²SCAN near 300 K on 7 crystals with such strongly damped phonons, it was typically a factor of 1.4 from the measured value, and mostly too low. None of those was a metal or a magnet, or held hydrogen."}, "notes": ["The conductivity is a mean over directions, for the perfect lattice as it is at 0 K, whether or not that survives to this temperature.", "The force constants were fitted to the forces in 70 randomly displaced supercells, with Born charges found by perturbation theory with PBEsol+U, on the crystal as relaxed in that, with a U of 6.2 eV on Ni.", "The forces are those of the antiferromagnetic state that was calculated, at 0 K. Heat that the spins carry is left out, and so is their scattering of phonons. That scattering would lower the lattice's part, above all where the spins are disordered. In our test at 300 K, MnF₂, MnO and MnTe, and NiO and Fe₂O₃ with a U, came out at 0.7 to 1.4 times their measured conductivities, but Cr₂O₃ at 3.4 times.", "The strongest bonds set the cubic forces' share, which says little of a loosely held atom.", "The carriers' medians are weighted by the heat that each mode carries, and that of the free path needn't be the product of the other two. These medians follow whichever modes still carry the heat, so more scattering can raise them.", "Branches are counted from the lowest at each wavevector.", "The phonons' mesh has 315 wavevectors, and a listed mode's share of the heat is that of all its equivalent wavevectors together. The modes nearest Γ also stand for the longer waves that the mesh misses, so their shares, and those of the lowest frequencies, depend on the mesh. The four-phonon rates are sampled at random, so the lifetime and share of a mode that is scattered mostly that way can be far off.", "Tunnelling between branches is in the conductivity, and is left out of the shares of the heat and of the medians.", "An element's sites are numbered in the order in which the structure lists them.", "The heat capacity and the diffusivity too are the vibrations' alone.", "Wavevectors q are in the reciprocal axes of the conventional cell.", "The remaining notes are on the crystal's structure and ground state.", "In our tests on oxides of divalent Mn or Ni, the gap in r²SCAN with a U was mostly too narrow, by up to 1.8 eV.", "r²SCAN+U can choose the wrong magnetic order, or give one to a crystal that really has none."], "caution": "Some of these results are doubtful; see the notes after them.", "structure": {"cell": {"a": 4.474, "b": 9.902, "c": 5.209, "beta": 97.39}, "sites": [["Ni", "4e", 0.4031, 0.1565, 0.5818], ["P", "4e", 0.1426, 0.6119, 0.3428], ["O", "2a", 0, 0, 0], ["O", "4e", 0.1165, 0.2046, 0.2605], ["O", "4e", 0.2864, 0.5425, 0.1271], ["O", "4e", 0.3817, 0.6788, 0.5369]], "relaxed_in": "r²SCAN+U (U = 2.4 eV on Ni)", "starting_structure": "a measured one from the Crystallography Open Database"}, "values": {"conductivity_W_per_m_K": 2.1, "conductivity_by_axis_W_per_m_K": {"a": 2.1, "b": 2.2, "c": 1.9}, "principal_conductivities_W_per_m_K": [1.9, 2.2, 2.2], "isotopically_pure_conductivity_W_per_m_K": 2.1, "conductivity_in_100_nm_grains_W_per_m_K": 1.8, "conductivity_by_axis_within_one_100_nm_grain_W_per_m_K": {"a": 1.9, "b": 1.8, "c": 1.8}, "frequency_below_which_heat_is_carried_in_100_nm_grains_cm-1": {"50%": 80, "90%": 330}, "percent_of_heat_by_the_lowest_three_branches_in_100_nm_grains": 61, "lattice_thermal_diffusivity_mm2_per_s": 0.61, "isochoric_heat_capacity_MJ_per_m3_K": 3.43, "heat_carriers": {"median_free_path_nm": 11, "median_speed_km_per_s": 3.6, "median_lifetime_ps": 2.3, "percent_of_heat_capacity_that_carries_half_the_heat": 0.41}, "frequency_below_which_heat_is_carried_cm-1": {"50%": 70, "90%": 274}, "percent_of_heat_by_frequency_cm-1": {"0 to 100": 67, "100 to 200": 17, "200 to 300": 7, "300 to 400": 2, "400 to 500": 1, "500 to 600": 1, "600 to 700": 0, "over 700": 5}, "percent_of_heat_by_branch": {"1": 33, "2": 19, "3": 16, "4": 2, "5": 2, "6": 1, "7 to 66": 28}, "modes_that_carry_the_most_heat": [{"branch": 1, "at": "q = (0, 1/5, 0)", "equivalent_wavevectors": 2, "frequency_cm-1": 28, "speed_km_per_s": 4.1, "lifetime_ps": 51, "percent_of_heat": 9.8}, {"branch": 3, "at": "q = (1/9, 0, 0)", "equivalent_wavevectors": 2, "frequency_cm-1": 60, "speed_km_per_s": 7.0, "lifetime_ps": 6.5, "percent_of_heat": 5.0}, {"branch": 1, "at": "q = (1/9, 1/5, 0)", "equivalent_wavevectors": 4, "frequency_cm-1": 39, "speed_km_per_s": 3.6, "lifetime_ps": 10, "percent_of_heat": 3.2}, {"branch": 2, "at": "q = (1/9, 0, 1/7)", "equivalent_wavevectors": 2, "frequency_cm-1": 54, "speed_km_per_s": 4.0, "lifetime_ps": 14, "percent_of_heat": 2.7}, {"branch": 3, "at": "q = (0, 1/5, 1/7)", "equivalent_wavevectors": 4, "frequency_cm-1": 80, "speed_km_per_s": 6.3, "lifetime_ps": 2.4, "percent_of_heat": 2.6}, {"branch": 3, "at": "q = (0, 1/5, 0)", "equivalent_wavevectors": 2, "frequency_cm-1": 46, "speed_km_per_s": 6.4, "lifetime_ps": 5.0, "percent_of_heat": 2.4}, {"branch": 1, "at": "q = (0, 0, 1/7)", "equivalent_wavevectors": 2, "frequency_cm-1": 39, "speed_km_per_s": 4.2, "lifetime_ps": 6.7, "percent_of_heat": 2.1}, {"branch": 1, "at": "q = (1/9, 0, −1/7)", "equivalent_wavevectors": 2, "frequency_cm-1": 41, "speed_km_per_s": 3.5, "lifetime_ps": 9.6, "percent_of_heat": 1.8}], "heat_capacity_weighted_anharmonic_linewidth_percent_of_frequency": 7.5, "that_linewidth_without_four_phonon_scattering_percent": 4.0, "cubic_forces_at_classical_thermal_displacements_percent_of_harmonic": 18, "four_phonon_percent_of_heat_carrying_phonons_scattering": 23, "tunnelling_percent_of_conductivity": 33}, "ground_state": {"method": "r²SCAN+U", "program": "dft", "energy_above_hull_meV_per_atom": 0, "magnetic_order": "antiferromagnetic"}, "notes_on_the_results": {"notes": ["The direction of the lowest principal value lies 22° from c.", "The conductivity would be 33% higher without four-phonon scattering, and unchanged in the relaxation-time approximation.", "Our own correction for the longest sound waves, which phono3py's mesh samples poorly, gives 11% of the conductivity.", "The grains' walls are taken to scatter every phonon. The conductivity in grains includes 0.69 W/(m K) of tunnelling, which was calculated again with the walls' scattering added to the modes' widths. The values by axis within one grain include tunnelling.", "Tunnelling isn't calculated again for the mean values without four-phonon scattering and with one isotope of each element, but is held at 0.69 W/(m K).", "By the fitted force constants, the lowest optical mode at Γ is 98 cm⁻¹, with 70% of its kinetic energy on O (47% on O1 and 19% on O3), 15% on Ni and 15% on P; and the lowest mode of the waves that double the cell, at q = (0, 1/2, 0), is 66 cm⁻¹, with 47% of its kinetic energy on Ni, 35% on O (12% on O2 and 12% on O4) and 18% on P. A mode can be low because its atoms are heavy, so these shares needn't show which atom is held most loosely.", "At 600 K its phonons are strongly damped. Heat then also shifts their frequencies, which is left out, and can change the value by a third or more.", "A separate calculation of its harmonic spectrum, by frozen waves, found no imaginary mode at its own wavevectors."]}, "run_times": {"this_property": ["Drawing of randomly displaced supercells: 3 s on 4 vCPUs (AMD EPYC).", "r²SCAN+U single point, 55 runs (spin-polarised): from 34 s (66 atoms, 2×2×2 k-mesh) to 7.0 min (88 atoms, 2×2×2 k-mesh) on 4 vCPUs, summing to 1.9 h.", "r²SCAN+U single point, 14 runs (spin-polarised): from 16 s (66 atoms, 6 k-points) to 69 s (110 atoms, 2×2×2 k-mesh) on 16 vCPUs (AMD EPYC), summing to 9.3 min.", "r²SCAN+U single point, 5 runs (spin-polarised): from 3 s (88 atoms, 2×2×2 k-mesh) to 4 s (110 atoms, 6 k-points) on one H100 GPU, summing to 19 s.", "PBEsol+U single point (22 atoms, 48 k-points, spin-polarised): 28 s on 4 vCPUs (Intel Xeon Platinum 8488C).", "PBEsol+U single point (22 atoms, 168 k-points, spin-polarised): 25 s on 16 vCPUs (AMD EPYC).", "PBEsol+U relaxation (22 atoms, 48 k-points, spin-polarised, 5 steps): 28 s on 4 vCPUs (AMD EPYC 9R45).", "PBEsol+U single point with band energies, 2 runs (22 atoms, 168 k-points, spin-polarised): 68 s (bands at 41 k-points) and 2.9 min (bands at 112 k-points) on 4 vCPUs.", "PBEsol+U single point with band energies (22 atoms, 168 k-points, bands at 10 k-points, spin-polarised): 27 s on 16 vCPUs (AMD EPYC).", "PBEsol+U DFPT permittivity and Born charges with their ground state (22 atoms, 48 k-points, 192-point k-mesh for the field's response in a reduced basis, spin-polarised): 3.5 min on 16 vCPUs (AMD EPYC).", "phono3py and FourPhonon, phonon Boltzmann transport with three-phonon scattering and randomly sampled four-phonon processes, after a fit of force constants to given forces (22 atoms, 315 three-phonon q-points): 19 min on 16 vCPUs (AMD EPYC).", "Together these used 17 vCPU-hours and 19 s of an H100."]}}